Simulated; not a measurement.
{"formula": "Ca4Ir8As7", "space_group": "P2_1/m", "property": "plasma frequency and Fermi velocity", "method": {"name": "r²SCAN", "program": "The DFT code and BoltzTraP2 26.3.1", "known_error": "In our tests on 28 metals, its plasma frequencies missed the measured ones by 13% in the median and were mostly too high, most of all in the magnets Fe and FeSn, at 1.7 and 2.6 times the measured."}, "notes": ["BoltzTraP2 interpolated the bands from 1632 irreducible k-points. The sums over the Fermi surface are at 300 K, without spin–orbit coupling. The plasma frequency is Drude's, unscreened. All electrons are taken to have one mean free path λ, which isn't calculated. Correlations that make electrons heavier are left out."], "structure": {"cell": {"a": 12.969, "b": 4.08, "c": 13.518, "beta": 98.28}, "sites": [["Ca", "2e", 0.0146, 0.25, 0.2094], ["Ca", "2e", 0.601, 0.25, 0.7029], ["Ca", "2e", 0.7139, 0.25, 0.0665], ["Ca", "2e", 0.7884, 0.25, 0.394], ["Ir", "2e", 0.0551, 0.25, 0.4521], ["Ir", "2e", 0.1646, 0.25, 0.7707], ["Ir", "2e", 0.2214, 0.25, 0.0997], ["Ir", "2e", 0.421, 0.25, 0.5019], ["Ir", "2e", 0.4854, 0.25, 0.9272], ["Ir", "2e", 0.5545, 0.25, 0.2198], ["Ir", "2e", 0.8417, 0.25, 0.639], ["Ir", "2e", 0.9246, 0.25, 0.9724], ["As", "2e", 0.0304, 0.25, 0.6282], ["As", "2e", 0.1089, 0.25, 0.9345], ["As", "2e", 0.2443, 0.25, 0.4202], ["As", "2e", 0.3477, 0.25, 0.7799], ["As", "2e", 0.4041, 0.25, 0.0851], ["As", "2e", 0.5599, 0.25, 0.3987], ["As", "2e", 0.809, 0.25, 0.8106]], "relaxed_in": "r²SCAN", "starting_structure": "a measured one from the Crystallography Open Database"}, "values": {"plasma_frequency_eV": 2.11, "rms_fermi_velocity_1e5_m_per_s": 2.66, "resistivity_times_mean_free_path_1e-16_ohm_m2": 32.5, "lowest_plasma_frequency_eV": 1.24, "highest_plasma_frequency_eV": 2.89, "resistivity_times_mean_free_path_along_best_axis_1e-16_ohm_m2": 19.2, "resistivity_times_mean_free_path_along_worst_axis_1e-16_ohm_m2": 76.8}, "ground_state": {"method": "r²SCAN", "program": "dft", "energy_above_hull_meV_per_atom": 0, "magnetic_order": "none"}, "notes_on_the_results": {"notes": ["The plasma frequency is 2.89 eV along b, 1.86 at 2° from the normal to the ab plane and 1.24 at 2° from a, with a root mean square of 2.11. On their own k-mesh, these sums have 0.45 states per eV and atom at the Fermi level.", "The resistivity times λ is 19.2 × 10⁻¹⁶ Ω m² along b, 36.8 normal to the ab plane and 76.8 along a, with a harmonic mean of 32.5."]}, "run_times": {"this_property": ["r²SCAN single point with band energies, 13 runs (38 atoms, 64 k-points): from 53 s (bands at 35 k-points) to 5.1 min (bands at 408 k-points) on 16 vCPUs (AMD EPYC), summing to 48 min.", "BoltzTraP2, band interpolation and Boltzmann transport, 5 runs (38 atoms): from 2 s (16 bands, 232 irreducible k-points) to 16 s (16 bands, 1,632 irreducible k-points) on 4 vCPUs (AMD EPYC), summing to 29 s.", "Together these used 13 vCPU-hours."]}}